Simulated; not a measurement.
{"formula": "BHSe", "space_group": "C2/m", "property": "spin–orbit splittings at the band edges", "method": {"name": "r²SCAN with spin–orbit coupling", "program": "dft", "known_error": "In our tests on 11 semiconductors with no atom heavier than tellurium, r²SCAN's split-off energies were typically 5% under the measured ones (in Carrier and Wei, arXiv:cond-mat/0403409), while its gaps are usually too narrow, and its spin splittings have had only one test against measurement (Sakano et al., arXiv:1205.3005)."}, "notes": ["The bands, and so the gap, were made self-consistent with spin–orbit coupling, with no atom moved.", "The crystal has an inversion, which with time reversal keeps every level twofold, so no band's spins are split.", "Coordinates of k are in the reciprocal axes of the conventional cell.", "The remaining notes are on the crystal's structure and ground state.", "The gap in r²SCAN+rVV10 is typically 20 to 30% too narrow, by our tests."], "values": {"r²SCAN_gap_without_the_coupling_eV": 2.62, "r²SCAN_gap_with_the_coupling_eV": 2.57, "valence_top_at": "zone-boundary point k = (1, 0, 0)", "conduction_bottom_at": "zone-boundary point k = (1, 0, −0.5)", "valence_spin_splitting_meV": 0, "valence_spin_splitting_coefficient_α_eV_Å": 0, "conduction_spin_splitting_meV": 0, "conduction_spin_splitting_coefficient_α_eV_Å": 0}, "structure": {"cell": {"a": 11.121, "b": 3.261, "c": 4.867, "beta": 90.52}, "sites": [["B", "4i", 0.1549, 0, 0.435], ["H", "4i", 0.0764, 0, 0.2671], ["Se", "4i", 0.336, 0, 0.3006]], "relaxed_in": "r²SCAN+rVV10", "starting_structure": "a calculated one from the Alexandria database"}, "ground_state": {"method": "r²SCAN+rVV10", "program": "dft", "energy_above_hull_meV_per_atom": 67, "magnetic_order": "none"}, "notes_on_the_results": {"notes": ["Without the coupling, neither edge is a threefold level that lies clear of the other bands, so no split-off energy is given."]}, "run_times": {"this_property": ["r²SCAN single point, 2 runs (6 atoms): 6 s (480 k-points) and 9 s (135 k-points) on 4 vCPUs.", "r²SCAN single point with band energies, 2 runs (6 atoms, 135 k-points): 3 s (bands at 20 k-points) and 9 s (bands at 198 k-points) on 4 vCPUs.", "r²SCAN+SOC single point with band energies (6 atoms, 135 k-points, with a search for the band edges over many further k-points): 7 s on 16 vCPUs (Intel Xeon).", "Together these used 3.7 vCPU-minutes."]}}